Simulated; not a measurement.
{"formula": "Fr2NaYbF6", "space_group": "Fm-3m", "property": "orbital make-up of the electronic states", "method": {"name": "r²SCAN, with Löwdin's projections of the states", "program": "our DFT code", "known_error": "In our tests on 61 crystals, our DFT code and VASP agreed within 0.05 eV on a centre and 1 point on a share nine times in ten, but another choice of orbitals often changes a share by 10 to 60% of itself, and typically moves a centre by 0.1 eV, or by 0.3 for an early metal's d and 0.7 for a metal's p."}, "notes": ["Our DFT code projects the states on free atoms' orbitals, made orthogonal by Löwdin's method, and our own script averages over energy, so counts and shares are approximate.", "A shell's centre is the mean energy of the middle 80% of its filled states, over all its element's atoms, and its marks are the means around their 10% and 90% points. Its count includes its share of the bonds, so a formally empty shell has one too.", "What a shell has below the lowest energy that is counted, as in the 2s bands of N, O and F, is left out, so its count can be short.", "Energies are from the valence-band top, and states are counted down to −12 eV. A shell may have gaps between its marks, so its centre is a mean and needn't be a level. Weight in a distant band can pull a mark far out, and the centre too.", "The shares of the highest filled and the lowest empty state are means over any states that are degenerate with them. Those within 0.3 eV can differ, since a flatter band nearby can outweigh that state.", "The rest of the states lies in shells that aren't named, such as most elements' outer s, or in no orbital, as between the atoms. Most metals' empty p shells aren't projected on, so their neighbours' counts and shares take in part of that weight.", "The d shell of Yb is wide enough to take in part of the neighbours' states, so its weight in the filled states can be too high.", "These states are calculated without spin–orbit coupling, which would split Yb 4f.", "The remaining notes are on the crystal's structure and ground state.", "Nearly all the compounds of Fr from which the hull is built are copies of like elements' compounds, so a missing competing phase is likelier than usual.", "r²SCAN binds trivalent Yb too weakly, by about 0.6 eV for each Yb atom beyond its usual error, and divalent YbCl₂ by 0.4, in our tests against measurement. It also puts Yb's filled 4f levels too high, which narrows the gap of a compound of divalent Yb or closes it.", "Beside the open 4f shell of trivalent Ce, Eu or Yb, the gap in r²SCAN usually opens at the 4f levels, and was 4 to 8 times too narrow in our tests on five oxides.", "With spin–orbit coupling a gap in r²SCAN is usually too narrow, so it needn't be nearer the real one than the gap without.", "r²SCAN can choose the wrong magnetic order, or give one to a crystal that really has none."], "caution": "The crystal's structure or ground state is in some doubt; see the notes after the results.", "values": {"filled_shells": {"Yb 5d": {"electrons_per_atom": 1.1, "centre_eV": -3.7, "lower_mark_eV": -5.5, "upper_mark_eV": -2.6}, "Yb 4f": {"electrons_per_atom": 13.0, "centre_eV": -1.09, "lower_mark_eV": -2.6, "upper_mark_eV": 0.0}, "F 2p": {"electrons_per_atom": 5.7, "centre_eV": -2.63, "lower_mark_eV": -3.8, "upper_mark_eV": -1.9}}, "shares_within_0.3_eV_of_the_valence_band_top_percent": {"Yb 4f": 95, "F 2p": 5}, "shares_within_0.3_eV_of_the_conduction_band_bottom_percent": {"Yb 4f": 95, "F 2p": 5, "the rest": 1}, "shares_of_the_highest_filled_state_percent": {"Yb 4f": 92, "F 2p": 8}, "shares_of_the_lowest_empty_state_percent": {"Yb 4f": 96, "F 2p": 4, "the rest": 1}, "other_spins_edge_below_the_valence_band_top_eV": 0.93, "other_spins_edge_above_the_conduction_band_bottom_eV": 4.39, "top_and_bottom_have_opposite_spins": false}, "structure": {"cell": {"a": 9.098}, "sites": [["Fr", "8c", 0.25, 0.25, 0.25], ["Na", "4a", 0, 0, 0], ["Yb", "4b", 0.5, 0.5, 0.5], ["F", "24e", 0.2633, 0, 0]], "relaxed_in": "r²SCAN", "starting_structure": "a guess, made by putting other elements into another crystal's structure, with its cell estimated from like compounds, by learned potentials and a fit to DFT's volumes"}, "ground_state": {"method": "r²SCAN", "program": "our DFT code", "energy_above_hull_meV_per_atom": 0, "magnetic_order": "ferromagnetic", "kind_of_order_is_decided_in_this_method": false}, "notes_on_the_results": {"notes": ["The remaining notes are on the crystal's structure and ground state.", "A distortion to a lower symmetry strains the crystal by up to 0.2% and shifts atoms by up to 0.01 Å, which is averaged out in the structure that is given."]}, "run_times": {"this_property": ["Our DFT code, r²SCAN single point with density of states (10 atoms, 5×5×5 k-mesh, 11×11×11 k-mesh for the density of states, spin-polarised): 48 s on 16 vCPUs (Intel Xeon)."]}}